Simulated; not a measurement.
{"formula": "W3Mo3Al2", "space_group": "R32", "property": "Bader charges", "method": {"name": "r²SCAN, with Bader's analysis of the density", "program": "our DFT code", "known_error": "In our tests on over 100 crystals, our DFT code's and VASP's mean charges of an element differed by 0.01 e in the median, and by about 0.3 e at most, in perchlorates, where our DFT code's match a calculation with all the electrons."}, "notes": ["A Bader charge is not an oxidation state: in a salt it's usually smaller, and in an alloy it also counts how the atoms share the space.", "Our own script averages the atoms' charges, and gives any maximum of the density on a bond between two like atoms of a non-metal or metalloid to those atoms.", "Electrons between the atoms, as in an electride, count as an atom's unless the density has a maximum there.", "The values leave out spin–orbit coupling."], "values": {"mean_charges_e": {"W": -0.72, "Mo": -0.24, "Al": 1.44}, "mean_basin_volumes_Å3": {"W": 19.2, "Mo": 16.6, "Al": 7.3}}, "structure": {"cell": {"a": 7.014, "c": 8.587}, "sites": [["W", "9d", 0.2483, 0, 0], ["Mo", "9e", 0.7485, 0, 0.5], ["Al", "6c", 0, 0, 0.2518]], "relaxed_in": "r²SCAN", "starting_structure": "a calculated one from the Open Quantum Materials Database"}, "ground_state": {"method": "r²SCAN", "program": "our DFT code", "energy_above_hull_meV_per_atom": 14, "magnetic_order": "none"}, "run_times": {"this_property": ["Our DFT code, r²SCAN single point with Bader charges (8 atoms, 686 k-points): 73 s on 4 vCPUs (AMD EPYC)."]}}